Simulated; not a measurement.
{"material": "amorphous Sc₀.₈Zr₀.₂O₁.₆ on GaN", "family": "amorphous insulators on GaN and silicon carbide", "design": {"channel": "GaN", "host": "Sc", "guest": "Zr", "share": 0.2, "nitrogen": 0}, "what": "one periodic stack of amorphous Sc₀.₈Zr₀.₂O₁.₆ and GaN(0001), with two interfaces", "formula": "Ga120Sc32Zr8H18N120O73", "method": "Quenched from the melt with the learned potential PET-MAD, and partly relaxed in r²SCAN with the channel's inner planes held. The barriers use this stack's line-up, HSE06 edges for the channel, and dielectric-dependent PBE0 edges for the vibrating glass. The channel is two mirrored halves, whose backs are capped with hydrogen and face each other across a gap.", "check_against_measurements": {"summary": "Barriers for holes were compared with 18 photoemission values from three groups, mostly of simple oxides on GaN. A change of insulator within one group's values was 0.63 eV off, against 1.03 eV for predicting no change, but among the metal oxides alone it was hardly better than predicting no change. Barriers for electrons failed the same check (1.6 eV off, no better than no change), and oxynitrides, the interface's own dipole and the other properties are unchecked.", "properties": {"barrier for holes": {"bar": "missed, with an error in a change of 0.63 eV, where 0.5 was allowed and predicting no change gives 1.03", "least_change_taken_as_resolved": "0.65 eV"}}, "failed": {"barrier for electrons": "an error in a change of 1.63 eV, against a bar of 0.50 and 1.60 for predicting no change"}}, "known_limit": "Against 12 measured cases on GaN and SiC, ten of this method's conduction edges were within about 0.8 eV, as often high as low. MgO's was about 3 eV too low, and that of an oxide of Al and Ti 1.5 eV too high. So a change in the barrier for electrons between insulators was no better than predicting none.", "caveats": ["By our own rule, a cell is partly crystallised if its cations' strongest Bragg peak is over half a perfect crystal's. Glassy ones have 0.15 to 0.4 of it, and some lie between.", "The hybrid's gaps of these glasses can miss those of real films by about 2 eV either way. Silica's is 9.9 eV against a measured 8.9 (Afanas'ev and Stesmans, 2000), and MgO's barriers on GaN are 2.3 eV for holes and 0.1 for electrons, against a measured 1.2 and 2.8 (Supardan and colleagues, 2019)."], "quench_ps": 13.8, "partly_crystallised": false, "strongest_bragg_peak_of_the_cations": 0.478, "barriers_ev": {"electrons": 1.946, "holes": 0.647}, "r2scan_gap_at_one_k_point_ev": 2.389, "largest_force_left_ev_angstrom": 0.092, "structure_from_learned_potential": {"lattice_angstrom": [[9.567, 5.524, 0.0], [-9.567, 5.524, 0.0], [0.0, 0.0, 44.224]], "sites_fractional": [["Ga", 0.001, 0.5004, 0.6326], ["Ga", 0.1681, 0.831, 0.6347], ["Ga", 0.0031, 0.9987, 0.6335], ["Ga", 0.1688, 0.3307, 0.6331], ["Ga", 0.3317, 0.6632, 0.6345], ["Ga", 0.3324, 0.164, 0.635], ["Ga", 0.5003, 0.4978, 0.6352], ["Ga", 0.6646, 0.8286, 0.6332], ["Ga", 0.4994, 0.9975, 0.635], ["Ga", 0.6661, 0.33, 0.634], ["Ga", 0.8324, 0.6649, 0.6344], ["Ga", 0.8304, 0.1626, 0.6325], ["N", 0.1677, 0.6644, 0.6192], ["N", 0.3341, 0.9988, 0.6204], ["N", 0.168, 0.1649, 0.6191], ["N", 0.335, 0.499, 0.6199], ["N", 0.4982, 0.8301, 0.62], ["N", 0.4999, 0.3316, 0.6204], ["N", 0.6651, 0.663, 0.6196], ["N", 0.8328, 0.9961, 0.6198], ["N", 0.6649, 0.1639, 0.6194], ["N", 0.8326, 0.4975, 0.6197], ["N", 0.0005, 0.8303, 0.6202], ["N", 0.9997, 0.331, 0.6199], ["Ga", 0.1671, 0.6667, 0.5754], ["Ga", 0.3336, 0.0001, 0.5761], ["Ga", 0.1673, 0.1665, 0.5753], ["Ga", 0.3342, 0.5005, 0.5758], ["Ga", 0.4995, 0.833, 0.5758], ["Ga", 0.4998, 0.3332, 0.5761], ["Ga", 0.6663, 0.6656, 0.5756], ["Ga", 0.8333, 0.9991, 0.5755], ["Ga", 0.6661, 0.1663, 0.5755], ["Ga", 0.8329, 0.4996, 0.5756], ["Ga", 0.0002, 0.8328, 0.5759], ["Ga", 0.0003, 0.3332, 0.5755], ["N", 0.0, 0.5, 0.5612], ["N", 0.1667, 0.8333, 0.5612], ["N", 0.0, 0.0, 0.5612], ["N", 0.1667, 0.3333, 0.5612], ["N", 0.3333, 0.6667, 0.5612], ["N", 0.3333, 0.1667, 0.5612], ["N", 0.5, 0.5, 0.5612], ["N", 0.6667, 0.8333, 0.5612], ["N", 0.5, 0.0, 0.5612], ["N", 0.6667, 0.3333, 0.5612], ["N", 0.8333, 0.6667, 0.5612], ["N", 0.8333, 0.1667, 0.5612], ["Ga", 0.0, 0.5, 0.517], ["Ga", 0.1667, 0.8333, 0.517], ["Ga", 0.0, 0.0, 0.517], ["Ga", 0.1667, 0.3333, 0.517], ["Ga", 0.3333, 0.6667, 0.517], ["Ga", 0.3333, 0.1667, 0.517], ["Ga", 0.5, 0.5, 0.517], ["Ga", 0.6667, 0.8333, 0.517], ["Ga", 0.5, 0.0, 0.517], ["Ga", 0.6667, 0.3333, 0.517], ["Ga", 0.8333, 0.6667, 0.517], ["Ga", 0.8333, 0.1667, 0.517], ["N", 0.1667, 0.6667, 0.5025], ["N", 0.3333, 1.0, 0.5025], ["N", 0.1667, 0.1667, 0.5025], ["N", 0.3333, 0.5, 0.5025], ["N", 0.5, 0.8333, 0.5025], ["N", 0.5, 0.3333, 0.5025], ["N", 0.6667, 0.6667, 0.5025], ["N", 0.8333, 1.0, 0.5025], ["N", 0.6667, 0.1667, 0.5025], ["N", 0.8333, 0.5, 0.5025], ["N", 0.0, 0.8333, 0.5025], ["N", 1.0, 0.3333, 0.5025], ["Ga", 0.1667, 0.6667, 0.4583], ["Ga", 0.3333, 1.0, 0.4583], ["Ga", 0.1667, 0.1667, 0.4583], ["Ga", 0.3333, 0.5, 0.4583], ["Ga", 0.5, 0.8333, 0.4583], ["Ga", 0.5, 0.3333, 0.4583], ["Ga", 0.6667, 0.6667, 0.4583], ["Ga", 0.8333, 1.0, 0.4583], ["Ga", 0.6667, 0.1667, 0.4583], ["Ga", 0.8333, 0.5, 0.4583], ["Ga", 0.0, 0.8333, 0.4583], ["Ga", 1.0, 0.3333, 0.4583], ["N", 0.0, 0.5, 0.4438], ["N", 0.1667, 0.8333, 0.4438], ["N", 0.0, 0.0, 0.4438], ["N", 0.1667, 0.3333, 0.4438], ["N", 0.3333, 0.6667, 0.4438], ["N", 0.3333, 0.1667, 0.4438], ["N", 0.5, 0.5, 0.4438], ["N", 0.6667, 0.8333, 0.4438], ["N", 0.5, 0.0, 0.4438], ["N", 0.6667, 0.3333, 0.4438], ["N", 0.8333, 0.6667, 0.4438], ["N", 0.8333, 0.1667, 0.4438], ["Ga", 0.0, 0.5, 0.3995], ["Ga", 0.1667, 0.8333, 0.3995], ["Ga", 0.0, 0.0, 0.3995], ["Ga", 0.1667, 0.3333, 0.3995], ["Ga", 0.3333, 0.6667, 0.3995], ["Ga", 0.3333, 0.1667, 0.3995], ["Ga", 0.5, 0.5, 0.3995], ["Ga", 0.6667, 0.8333, 0.3995], ["Ga", 0.5, 0.0, 0.3995], ["Ga", 0.6667, 0.3333, 0.3995], ["Ga", 0.8333, 0.6667, 0.3995], ["Ga", 0.8333, 0.1667, 0.3995], ["N", 0.1667, 0.6667, 0.3851], ["N", 0.3333, 1.0, 0.3851], ["N", 0.1667, 0.1667, 0.3851], ["N", 0.3333, 0.5, 0.3851], ["N", 0.5, 0.8333, 0.3851], ["N", 0.5, 0.3333, 0.3851], ["N", 0.6667, 0.6667, 0.3851], ["N", 0.8333, 1.0, 0.3851], ["N", 0.6667, 0.1667, 0.3851], ["N", 0.8333, 0.5, 0.3851], ["N", 0.0, 0.8333, 0.3851], ["N", 1.0, 0.3333, 0.3851], ["H", 0.3333, 1.0, 0.362], ["H", 0.1667, 0.1667, 0.362], ["H", 0.3333, 0.5, 0.362], ["H", 0.5, 0.8333, 0.362], ["H", 0.6667, 0.6667, 0.362], ["H", 0.6667, 0.1667, 0.362], ["H", 0.8333, 0.5, 0.362], ["H", 0.0, 0.8333, 0.362], ["H", 1.0, 0.3333, 0.362], ["Ga", 0.0031, 0.5098, 0.9996], ["Ga", 0.169, 0.8428, 0.9995], ["Ga", 0.0044, 0.0065, 0.9993], ["Ga", 0.1707, 0.3414, 0.9987], ["Ga", 0.3364, 0.6731, 0.0008], ["Ga", 0.335, 0.1736, 0.9987], ["Ga", 0.5013, 0.5068, 0.9987], ["Ga", 0.6669, 0.8381, 0.0004], ["Ga", 0.4979, 0.0052, 0.0008], ["Ga", 0.6684, 0.3428, 0.9987], ["Ga", 0.8356, 0.6742, 0.9993], ["Ga", 0.8347, 0.1721, 0.0076], ["N", 0.1695, 0.675, 0.0145], ["N", 0.3334, 0.0079, 0.0149], ["N", 0.1686, 0.1739, 0.0139], ["N", 0.3352, 0.5051, 0.0145], ["N", 0.5022, 0.8403, 0.0152], ["N", 0.501, 0.3394, 0.0138], ["N", 0.6682, 0.6715, 0.0142], ["N", 0.8365, 0.0052, 0.0144], ["N", 0.668, 0.1744, 0.0141], ["N", 0.8352, 0.5068, 0.0143], ["N", 0.001, 0.8393, 0.0143], ["N", 0.0027, 0.3406, 0.0138], ["Ga", 0.1674, 0.6684, 0.0585], ["Ga", 0.3327, 0.0011, 0.0587], ["Ga", 0.1674, 0.1676, 0.0581], ["Ga", 0.3342, 0.5006, 0.0585], ["Ga", 0.5, 0.8338, 0.0589], ["Ga", 0.4997, 0.3341, 0.0581], ["Ga", 0.6667, 0.6665, 0.0584], ["Ga", 0.8339, 0.9987, 0.0594], ["Ga", 0.665, 0.1679, 0.0593], ["Ga", 0.8334, 0.501, 0.0583], ["Ga", 0.0002, 0.8336, 0.0584], ["Ga", 0.0029, 0.3366, 0.0592], ["N", 0.0, 0.5, 0.0732], ["N", 0.1667, 0.8333, 0.0732], ["N", 0.0, 0.0, 0.0732], ["N", 0.1667, 0.3333, 0.0732], ["N", 0.3333, 0.6667, 0.0732], ["N", 0.3333, 0.1667, 0.0732], ["N", 0.5, 0.5, 0.0732], ["N", 0.6667, 0.8333, 0.0732], ["N", 0.5, 0.0, 0.0732], ["N", 0.6667, 0.3333, 0.0732], ["N", 0.8333, 0.6667, 0.0732], ["N", 0.8333, 0.1667, 0.0732], ["Ga", 0.0, 0.5, 0.1175], ["Ga", 0.1667, 0.8333, 0.1175], ["Ga", 0.0, 0.0, 0.1175], ["Ga", 0.1667, 0.3333, 0.1175], ["Ga", 0.3333, 0.6667, 0.1175], ["Ga", 0.3333, 0.1667, 0.1175], ["Ga", 0.5, 0.5, 0.1175], ["Ga", 0.6667, 0.8333, 0.1175], ["Ga", 0.5, 0.0, 0.1175], ["Ga", 0.6667, 0.3333, 0.1175], ["Ga", 0.8333, 0.6667, 0.1175], ["Ga", 0.8333, 0.1667, 0.1175], ["N", 0.1667, 0.6667, 0.1319], ["N", 0.3333, 1.0, 0.1319], ["N", 0.1667, 0.1667, 0.1319], ["N", 0.3333, 0.5, 0.1319], ["N", 0.5, 0.8333, 0.1319], ["N", 0.5, 0.3333, 0.1319], ["N", 0.6667, 0.6667, 0.1319], ["N", 0.8333, 1.0, 0.1319], ["N", 0.6667, 0.1667, 0.1319], ["N", 0.8333, 0.5, 0.1319], ["N", 0.0, 0.8333, 0.1319], ["N", 1.0, 0.3333, 0.1319], ["Ga", 0.1667, 0.6667, 0.1762], ["Ga", 0.3333, 1.0, 0.1762], ["Ga", 0.1667, 0.1667, 0.1762], ["Ga", 0.3333, 0.5, 0.1762], ["Ga", 0.5, 0.8333, 0.1762], ["Ga", 0.5, 0.3333, 0.1762], ["Ga", 0.6667, 0.6667, 0.1762], ["Ga", 0.8333, 1.0, 0.1762], ["Ga", 0.6667, 0.1667, 0.1762], ["Ga", 0.8333, 0.5, 0.1762], ["Ga", 0.0, 0.8333, 0.1762], ["Ga", 1.0, 0.3333, 0.1762], ["N", 0.0, 0.5, 0.1907], ["N", 0.1667, 0.8333, 0.1907], ["N", 0.0, 0.0, 0.1907], ["N", 0.1667, 0.3333, 0.1907], ["N", 0.3333, 0.6667, 0.1907], ["N", 0.3333, 0.1667, 0.1907], ["N", 0.5, 0.5, 0.1907], ["N", 0.6667, 0.8333, 0.1907], ["N", 0.5, 0.0, 0.1907], ["N", 0.6667, 0.3333, 0.1907], ["N", 0.8333, 0.6667, 0.1907], ["N", 0.8333, 0.1667, 0.1907], ["Ga", 0.0, 0.5, 0.2349], ["Ga", 0.1667, 0.8333, 0.2349], ["Ga", 0.0, 0.0, 0.2349], ["Ga", 0.1667, 0.3333, 0.2349], ["Ga", 0.3333, 0.6667, 0.2349], ["Ga", 0.3333, 0.1667, 0.2349], ["Ga", 0.5, 0.5, 0.2349], ["Ga", 0.6667, 0.8333, 0.2349], ["Ga", 0.5, 0.0, 0.2349], ["Ga", 0.6667, 0.3333, 0.2349], ["Ga", 0.8333, 0.6667, 0.2349], ["Ga", 0.8333, 0.1667, 0.2349], ["N", 0.1667, 0.6667, 0.2494], ["N", 0.3333, 1.0, 0.2494], ["N", 0.1667, 0.1667, 0.2494], ["N", 0.3333, 0.5, 0.2494], ["N", 0.5, 0.8333, 0.2494], ["N", 0.5, 0.3333, 0.2494], ["N", 0.6667, 0.6667, 0.2494], ["N", 0.8333, 1.0, 0.2494], ["N", 0.6667, 0.1667, 0.2494], ["N", 0.8333, 0.5, 0.2494], ["N", 0.0, 0.8333, 0.2494], ["N", 1.0, 0.3333, 0.2494], ["H", 0.3333, 1.0, 0.2724], ["H", 0.1667, 0.1667, 0.2724], ["H", 0.3333, 0.5, 0.2724], ["H", 0.5, 0.8333, 0.2724], ["H", 0.6667, 0.6667, 0.2724], ["H", 0.6667, 0.1667, 0.2724], ["H", 0.8333, 0.5, 0.2724], ["H", 0.0, 0.8333, 0.2724], ["H", 1.0, 0.3333, 0.2724], ["O", 0.1736, 0.0206, 0.9082], ["Sc", 0.682, 0.2133, 0.8859], ["Zr", 0.7463, 0.5333, 0.8656], ["O", 0.8474, 0.5647, 0.7824], ["Sc", 0.3537, 0.0267, 0.929], ["O", 0.6742, 0.3702, 0.9576], ["O", 0.6719, 0.5294, 0.9079], ["Sc", 0.9199, 0.2602, 0.8227], ["O", 0.0106, 0.0087, 0.675], ["O", 0.8245, 0.8354, 0.7271], ["O", 0.3726, 0.3181, 0.8232], ["O", 0.3345, 0.3136, 0.7258], ["Sc", 0.6719, 0.5957, 0.791], ["Zr", 0.1661, 0.6737, 0.7043], ["Sc", 0.7742, 0.9766, 0.8779], ["O", 0.1052, 0.7905, 0.79], ["O", 0.9008, 0.9709, 0.8452], ["Sc", 0.389, 0.7348, 0.8737], ["O", 0.0168, 0.6905, 0.9107], ["O", 0.1711, 0.3363, 0.6749], ["O", 0.5062, 0.706, 0.9104], ["O", 0.3311, 0.3491, 0.9101], ["Sc", 0.6712, 0.6582, 0.7038], ["Sc", 0.6659, 0.6952, 0.9316], ["O", 0.4048, 0.8928, 0.789], ["O", 0.0025, 0.456, 0.8385], ["O", 0.5021, 0.5189, 0.9563], ["Sc", 0.7857, 0.9399, 0.7643], ["O", 0.5212, 0.9919, 0.6761], ["O", 0.5782, 0.8737, 0.8535], ["O", 0.8532, 0.8131, 0.7848], ["Sc", 0.3336, 0.5226, 0.9288], ["O", 0.3684, 0.5684, 0.8537], ["O", 0.879, 0.1204, 0.7851], ["O", 0.8399, 0.4207, 0.8938], ["Sc", 0.9879, 0.7905, 0.7546], ["O", 0.2043, 0.5752, 0.903], ["O", 0.0146, 0.1397, 0.8963], ["O", 0.7065, 0.6385, 0.8339], ["O", 0.6689, 0.4902, 0.7247], ["Sc", 0.0333, 0.5793, 0.8026], ["O", 0.8293, 0.3255, 0.7247], ["O", 0.8415, 0.6916, 0.9567], ["O", 0.3315, 0.6563, 0.6773], ["O", 0.6656, 0.8435, 0.9594], ["O", 0.9421, 0.385, 0.783], ["Sc", 0.5053, 0.8292, 0.7006], ["Sc", 0.5044, 0.3498, 0.9305], ["O", 0.3292, 0.1696, 0.6766], ["Sc", 0.35, 0.996, 0.7526], ["O", 0.3342, 0.6732, 0.9593], ["Sc", 0.0953, 0.1125, 0.8572], ["Sc", 0.7516, 0.3623, 0.7678], ["O", 0.6831, 0.0477, 0.9077], ["O", 0.4548, 0.0447, 0.8388], ["O", 0.9954, 0.648, 0.7262], ["Zr", 0.9997, 0.857, 0.9269], ["Sc", 0.0008, 0.3263, 0.695], ["O", 0.1743, 0.3486, 0.957], ["Sc", 0.0277, 0.2885, 0.7593], ["Sc", 0.8301, 0.4976, 0.7004], ["O", 0.1622, 0.9703, 0.7351], ["Sc", 0.6622, 0.1499, 0.7042], ["O", 0.6654, 0.819, 0.6757], ["Sc", 0.327, 0.4825, 0.7035], ["Sc", 0.2567, 0.8957, 0.823], ["O", 0.3398, 0.1849, 0.9565], ["Sc", 0.1657, 0.1159, 0.7057], ["Zr", 0.5925, 0.9937, 0.8175], ["O", 0.0074, 0.5312, 0.9586], ["O", 0.8081, 0.6411, 0.6754], ["Zr", 0.4105, 0.7096, 0.7701], ["O", 0.359, 0.8591, 0.9108], ["O", 0.8301, 0.1583, 0.6749], ["O", 0.9422, 0.6581, 0.8495], ["O", 0.002, 0.4998, 0.6755], ["O", 0.4894, 0.0102, 0.96], ["O", 0.6633, 0.3188, 0.6764], ["Sc", 0.3678, 0.316, 0.7719], ["O", 0.1782, 0.8074, 0.675], ["O", 0.1917, 0.3134, 0.7786], ["Zr", 0.1546, 0.1892, 0.9289], ["O", 0.0194, 0.0153, 0.9576], ["O", 0.489, 0.6614, 0.727], ["O", 0.9978, 0.1596, 0.7226], ["O", 0.7605, 0.1389, 0.8501], ["Zr", 0.2834, 0.446, 0.8206], ["Sc", 0.1854, 0.6946, 0.9361], ["O", 0.5096, 0.1939, 0.9071], ["O", 0.4565, 0.5481, 0.7848], ["O", 0.6441, 0.3392, 0.8517], ["O", 0.496, 0.4928, 0.6779], ["O", 0.5805, 0.3828, 0.7839], ["O", 0.6544, 0.1923, 0.7972], ["O", 0.2265, 0.7374, 0.8494], ["O", 0.1349, 0.969, 0.8381], ["O", 0.3508, 0.1202, 0.7845], ["O", 0.8292, 0.8349, 0.9045], ["Sc", 0.8415, 0.9892, 0.6972], ["O", 0.6788, 0.9862, 0.725], ["Sc", 0.5394, 0.8925, 0.934], ["Sc", 0.0578, 0.5831, 0.8735], ["Sc", 0.9337, 0.8222, 0.8274], ["O", 0.101, 0.2757, 0.8367], ["O", 0.5095, 0.1603, 0.7287], ["O", 0.1722, 0.8584, 0.9573], ["Zr", 0.4991, 0.2316, 0.8189], ["Sc", 0.8447, 0.5135, 0.9343], ["O", 0.1506, 0.4718, 0.724], ["Sc", 0.497, 0.3127, 0.7021], ["O", 0.3404, 0.7973, 0.7321], ["O", 0.6078, 0.8472, 0.7871], ["O", 0.2362, 0.589, 0.7931]]}, "structure_after_r2scan": {"lattice_angstrom": [[9.567, 5.524, 0.0], [-9.567, 5.524, 0.0], [0.0, 0.0, 44.224]], "sites_fractional": [["Ga", 1.0, 0.4982, 0.6328], ["Ga", 0.1672, 0.8285, 0.635], ["Ga", 0.0024, 0.9963, 0.6338], ["Ga", 0.1687, 0.3284, 0.6332], ["Ga", 0.331, 0.6609, 0.6347], ["Ga", 0.3313, 0.1613, 0.6356], ["Ga", 0.4995, 0.4951, 0.6356], ["Ga", 0.6639, 0.8258, 0.6335], ["Ga", 0.4988, 0.995, 0.6352], ["Ga", 0.665, 0.3272, 0.6345], ["Ga", 0.8314, 0.662, 0.6348], ["Ga", 0.8294, 0.1597, 0.6327], ["N", 0.1671, 0.6621, 0.6193], ["N", 0.3333, 0.9965, 0.6206], ["N", 0.1675, 0.1625, 0.6193], ["N", 0.3348, 0.4969, 0.62], ["N", 0.4978, 0.8278, 0.6201], ["N", 0.4989, 0.329, 0.6207], ["N", 0.6645, 0.6605, 0.6198], ["N", 0.8322, 0.9936, 0.6199], ["N", 0.6642, 0.1617, 0.6195], ["N", 0.8314, 0.4949, 0.6199], ["N", 0.9996, 0.8278, 0.6204], ["N", 0.9992, 0.3288, 0.62], ["Ga", 0.1672, 0.6666, 0.5756], ["Ga", 0.3335, 0.9999, 0.5764], ["Ga", 0.1672, 0.1661, 0.5756], ["Ga", 0.3342, 0.5002, 0.576], ["Ga", 0.4995, 0.8328, 0.576], ["Ga", 0.4996, 0.3329, 0.5764], ["Ga", 0.6662, 0.6655, 0.5759], ["Ga", 0.8333, 0.9989, 0.5757], ["Ga", 0.6658, 0.1661, 0.5757], ["Ga", 0.8327, 0.4994, 0.5758], ["Ga", 0.0, 0.8323, 0.5761], ["Ga", 0.0001, 0.333, 0.5757], ["N", 0.0, 0.5, 0.5612], ["N", 0.1667, 0.8333, 0.5612], ["N", 0.0, 0.0, 0.5612], ["N", 0.1667, 0.3333, 0.5612], ["N", 0.3333, 0.6667, 0.5612], ["N", 0.3333, 0.1667, 0.5612], ["N", 0.5, 0.5, 0.5612], ["N", 0.6667, 0.8333, 0.5612], ["N", 0.5, 0.0, 0.5612], ["N", 0.6667, 0.3333, 0.5612], ["N", 0.8333, 0.6667, 0.5612], ["N", 0.8333, 0.1667, 0.5612], ["Ga", 0.0, 0.5, 0.517], ["Ga", 0.1667, 0.8333, 0.517], ["Ga", 0.0, 0.0, 0.517], ["Ga", 0.1667, 0.3333, 0.517], ["Ga", 0.3333, 0.6667, 0.517], ["Ga", 0.3333, 0.1667, 0.517], ["Ga", 0.5, 0.5, 0.517], ["Ga", 0.6667, 0.8333, 0.517], ["Ga", 0.5, 0.0, 0.517], ["Ga", 0.6667, 0.3333, 0.517], ["Ga", 0.8333, 0.6667, 0.517], ["Ga", 0.8333, 0.1667, 0.517], ["N", 0.1667, 0.6667, 0.5025], ["N", 0.3333, 1.0, 0.5025], ["N", 0.1667, 0.1667, 0.5025], ["N", 0.3333, 0.5, 0.5025], ["N", 0.5, 0.8333, 0.5025], ["N", 0.5, 0.3333, 0.5025], ["N", 0.6667, 0.6667, 0.5025], ["N", 0.8333, 1.0, 0.5025], ["N", 0.6667, 0.1667, 0.5025], ["N", 0.8333, 0.5, 0.5025], ["N", 0.0, 0.8333, 0.5025], ["N", 1.0, 0.3333, 0.5025], ["Ga", 0.1667, 0.6667, 0.4583], ["Ga", 0.3333, 1.0, 0.4583], ["Ga", 0.1667, 0.1667, 0.4583], ["Ga", 0.3333, 0.5, 0.4583], ["Ga", 0.5, 0.8333, 0.4583], ["Ga", 0.5, 0.3333, 0.4583], ["Ga", 0.6667, 0.6667, 0.4583], ["Ga", 0.8333, 1.0, 0.4583], ["Ga", 0.6667, 0.1667, 0.4583], ["Ga", 0.8333, 0.5, 0.4583], ["Ga", 0.0, 0.8333, 0.4583], ["Ga", 1.0, 0.3333, 0.4583], ["N", 0.0, 0.5, 0.4438], ["N", 0.1667, 0.8333, 0.4438], ["N", 0.0, 0.0, 0.4438], ["N", 0.1667, 0.3333, 0.4438], ["N", 0.3333, 0.6667, 0.4438], ["N", 0.3333, 0.1667, 0.4438], ["N", 0.5, 0.5, 0.4438], ["N", 0.6667, 0.8333, 0.4438], ["N", 0.5, 0.0, 0.4438], ["N", 0.6667, 0.3333, 0.4438], ["N", 0.8333, 0.6667, 0.4438], ["N", 0.8333, 0.1667, 0.4438], ["Ga", 0.0, 0.5, 0.3995], ["Ga", 0.1667, 0.8333, 0.3995], ["Ga", 0.0, 0.0, 0.3995], ["Ga", 0.1667, 0.3333, 0.3995], ["Ga", 0.3333, 0.6667, 0.3995], ["Ga", 0.3333, 0.1667, 0.3995], ["Ga", 0.5, 0.5, 0.3995], ["Ga", 0.6667, 0.8333, 0.3995], ["Ga", 0.5, 0.0, 0.3995], ["Ga", 0.6667, 0.3333, 0.3995], ["Ga", 0.8333, 0.6667, 0.3995], ["Ga", 0.8333, 0.1667, 0.3995], ["N", 0.1667, 0.6667, 0.3851], ["N", 0.3333, 1.0, 0.3851], ["N", 0.1667, 0.1667, 0.3851], ["N", 0.3333, 0.5, 0.3851], ["N", 0.5, 0.8333, 0.3851], ["N", 0.5, 0.3333, 0.3851], ["N", 0.6667, 0.6667, 0.3851], ["N", 0.8333, 1.0, 0.3851], ["N", 0.6667, 0.1667, 0.3851], ["N", 0.8333, 0.5, 0.3851], ["N", 0.0, 0.8333, 0.3851], ["N", 1.0, 0.3333, 0.3851], ["H", 0.3333, 1.0, 0.362], ["H", 0.1667, 0.1667, 0.362], ["H", 0.3333, 0.5, 0.362], ["H", 0.5, 0.8333, 0.362], ["H", 0.6667, 0.6667, 0.362], ["H", 0.6667, 0.1667, 0.362], ["H", 0.8333, 0.5, 0.362], ["H", 0.0, 0.8333, 0.362], ["H", 1.0, 0.3333, 0.362], ["Ga", 0.0012, 0.5077, 0.9997], ["Ga", 0.1675, 0.8406, 0.9995], ["Ga", 0.0033, 0.0044, 0.9995], ["Ga", 0.1696, 0.3397, 0.999], ["Ga", 0.3349, 0.6713, 0.0006], ["Ga", 0.3341, 0.1715, 0.9989], ["Ga", 0.5001, 0.5052, 0.9987], ["Ga", 0.6653, 0.836, 0.0004], ["Ga", 0.4966, 0.0033, 0.0007], ["Ga", 0.6673, 0.3412, 0.999], ["Ga", 0.8344, 0.6721, 0.9993], ["Ga", 0.8337, 0.1706, 0.0072], ["N", 0.1682, 0.6733, 0.0145], ["N", 0.332, 0.0059, 0.015], ["N", 0.1677, 0.1722, 0.0141], ["N", 0.3344, 0.504, 0.0146], ["N", 0.5008, 0.8386, 0.0152], ["N", 0.4999, 0.3381, 0.014], ["N", 0.6674, 0.6699, 0.0143], ["N", 0.8353, 0.0036, 0.0144], ["N", 0.6669, 0.1726, 0.0141], ["N", 0.8341, 0.5055, 0.0145], ["N", 0.9999, 0.8373, 0.0144], ["N", 0.0016, 0.3391, 0.014], ["Ga", 0.1673, 0.6682, 0.0584], ["Ga", 0.3323, 0.0007, 0.0586], ["Ga", 0.1674, 0.1675, 0.0581], ["Ga", 0.3341, 0.5006, 0.0584], ["Ga", 0.4997, 0.8336, 0.0588], ["Ga", 0.4995, 0.334, 0.058], ["Ga", 0.6666, 0.6661, 0.0583], ["Ga", 0.8338, 0.9986, 0.0592], ["Ga", 0.6648, 0.1676, 0.0592], ["Ga", 0.8333, 0.5011, 0.0583], ["Ga", 0.0, 0.8333, 0.0583], ["Ga", 0.0026, 0.3362, 0.0591], ["N", 0.0, 0.5, 0.0732], ["N", 0.1667, 0.8333, 0.0732], ["N", 0.0, 0.0, 0.0732], ["N", 0.1667, 0.3333, 0.0732], ["N", 0.3333, 0.6667, 0.0732], ["N", 0.3333, 0.1667, 0.0732], ["N", 0.5, 0.5, 0.0732], ["N", 0.6667, 0.8333, 0.0732], ["N", 0.5, 0.0, 0.0732], ["N", 0.6667, 0.3333, 0.0732], ["N", 0.8333, 0.6667, 0.0732], ["N", 0.8333, 0.1667, 0.0732], ["Ga", 0.0, 0.5, 0.1175], ["Ga", 0.1667, 0.8333, 0.1175], ["Ga", 0.0, 0.0, 0.1175], ["Ga", 0.1667, 0.3333, 0.1175], ["Ga", 0.3333, 0.6667, 0.1175], ["Ga", 0.3333, 0.1667, 0.1175], ["Ga", 0.5, 0.5, 0.1175], ["Ga", 0.6667, 0.8333, 0.1175], ["Ga", 0.5, 0.0, 0.1175], ["Ga", 0.6667, 0.3333, 0.1175], ["Ga", 0.8333, 0.6667, 0.1175], ["Ga", 0.8333, 0.1667, 0.1175], ["N", 0.1667, 0.6667, 0.1319], ["N", 0.3333, 1.0, 0.1319], ["N", 0.1667, 0.1667, 0.1319], ["N", 0.3333, 0.5, 0.1319], ["N", 0.5, 0.8333, 0.1319], ["N", 0.5, 0.3333, 0.1319], ["N", 0.6667, 0.6667, 0.1319], ["N", 0.8333, 1.0, 0.1319], ["N", 0.6667, 0.1667, 0.1319], ["N", 0.8333, 0.5, 0.1319], ["N", 0.0, 0.8333, 0.1319], ["N", 1.0, 0.3333, 0.1319], ["Ga", 0.1667, 0.6667, 0.1762], ["Ga", 0.3333, 1.0, 0.1762], ["Ga", 0.1667, 0.1667, 0.1762], ["Ga", 0.3333, 0.5, 0.1762], ["Ga", 0.5, 0.8333, 0.1762], ["Ga", 0.5, 0.3333, 0.1762], ["Ga", 0.6667, 0.6667, 0.1762], ["Ga", 0.8333, 1.0, 0.1762], ["Ga", 0.6667, 0.1667, 0.1762], ["Ga", 0.8333, 0.5, 0.1762], ["Ga", 0.0, 0.8333, 0.1762], ["Ga", 1.0, 0.3333, 0.1762], ["N", 0.0, 0.5, 0.1907], ["N", 0.1667, 0.8333, 0.1907], ["N", 0.0, 0.0, 0.1907], ["N", 0.1667, 0.3333, 0.1907], ["N", 0.3333, 0.6667, 0.1907], ["N", 0.3333, 0.1667, 0.1907], ["N", 0.5, 0.5, 0.1907], ["N", 0.6667, 0.8333, 0.1907], ["N", 0.5, 0.0, 0.1907], ["N", 0.6667, 0.3333, 0.1907], ["N", 0.8333, 0.6667, 0.1907], ["N", 0.8333, 0.1667, 0.1907], ["Ga", 0.0, 0.5, 0.2349], ["Ga", 0.1667, 0.8333, 0.2349], ["Ga", 0.0, 0.0, 0.2349], ["Ga", 0.1667, 0.3333, 0.2349], ["Ga", 0.3333, 0.6667, 0.2349], ["Ga", 0.3333, 0.1667, 0.2349], ["Ga", 0.5, 0.5, 0.2349], ["Ga", 0.6667, 0.8333, 0.2349], ["Ga", 0.5, 0.0, 0.2349], ["Ga", 0.6667, 0.3333, 0.2349], ["Ga", 0.8333, 0.6667, 0.2349], ["Ga", 0.8333, 0.1667, 0.2349], ["N", 0.1667, 0.6667, 0.2494], ["N", 0.3333, 1.0, 0.2494], ["N", 0.1667, 0.1667, 0.2494], ["N", 0.3333, 0.5, 0.2494], ["N", 0.5, 0.8333, 0.2494], ["N", 0.5, 0.3333, 0.2494], ["N", 0.6667, 0.6667, 0.2494], ["N", 0.8333, 1.0, 0.2494], ["N", 0.6667, 0.1667, 0.2494], ["N", 0.8333, 0.5, 0.2494], ["N", 0.0, 0.8333, 0.2494], ["N", 1.0, 0.3333, 0.2494], ["H", 0.3333, 1.0, 0.2724], ["H", 0.1667, 0.1667, 0.2724], ["H", 0.3333, 0.5, 0.2724], ["H", 0.5, 0.8333, 0.2724], ["H", 0.6667, 0.6667, 0.2724], ["H", 0.6667, 0.1667, 0.2724], ["H", 0.8333, 0.5, 0.2724], ["H", 0.0, 0.8333, 0.2724], ["H", 1.0, 0.3333, 0.2724], ["O", 0.1687, 0.0146, 0.9087], ["Sc", 0.6709, 0.2004, 0.8851], ["Zr", 0.7397, 0.52, 0.8658], ["O", 0.8304, 0.5588, 0.7821], ["Sc", 0.348, 0.0196, 0.929], ["O", 0.6722, 0.366, 0.9582], ["O", 0.6698, 0.521, 0.9085], ["Sc", 0.9123, 0.244, 0.8226], ["O", 0.0081, 0.0054, 0.6752], ["O", 0.8208, 0.8298, 0.7273], ["O", 0.3541, 0.3155, 0.8228], ["O", 0.3297, 0.3099, 0.7264], ["Sc", 0.6561, 0.5912, 0.7923], ["Zr", 0.1627, 0.6702, 0.7046], ["Sc", 0.7469, 0.9516, 0.8753], ["O", 0.0806, 0.7819, 0.7927], ["O", 0.8863, 0.9505, 0.8461], ["Sc", 0.3807, 0.7268, 0.8739], ["O", 0.0087, 0.6816, 0.91], ["O", 0.1702, 0.3318, 0.6749], ["O", 0.5032, 0.7008, 0.9101], ["O", 0.33, 0.3448, 0.9112], ["Sc", 0.6674, 0.6523, 0.7041], ["Sc", 0.6618, 0.6885, 0.9317], ["O", 0.3869, 0.8888, 0.7889], ["O", 0.0374, 0.4482, 0.8375], ["O", 0.4996, 0.5144, 0.9567], ["Sc", 0.7729, 0.9321, 0.7643], ["O", 0.5196, 0.9879, 0.6762], ["O", 0.5615, 0.8643, 0.8518], ["O", 0.8358, 0.8036, 0.785], ["Sc", 0.3286, 0.5159, 0.929], ["O", 0.3513, 0.5563, 0.8544], ["O", 0.8667, 0.1141, 0.7845], ["O", 0.8344, 0.4089, 0.8929], ["Sc", 0.9745, 0.7831, 0.7545], ["O", 0.1978, 0.566, 0.904], ["O", 0.0147, 0.1386, 0.8981], ["O", 0.7045, 0.633, 0.8353], ["O", 0.667, 0.4827, 0.7251], ["Sc", 0.0154, 0.5703, 0.8038], ["O", 0.8312, 0.3196, 0.7252], ["O", 0.8378, 0.6856, 0.9569], ["O", 0.3299, 0.6533, 0.6773], ["O", 0.6597, 0.8362, 0.9596], ["O", 0.9175, 0.3743, 0.7853], ["Sc", 0.502, 0.8244, 0.7008], ["Sc", 0.501, 0.3436, 0.9308], ["O", 0.3267, 0.1657, 0.6771], ["Sc", 0.3448, 0.9975, 0.7531], ["O", 0.3313, 0.6706, 0.9592], ["Sc", 0.0797, 0.0912, 0.8593], ["Sc", 0.7313, 0.3572, 0.7674], ["O", 0.6714, 0.0344, 0.9065], ["O", 0.4397, 0.0411, 0.8388], ["O", 0.9918, 0.6428, 0.7269], ["Zr", 0.9939, 0.8503, 0.927], ["Sc", 0.9999, 0.3224, 0.6943], ["O", 0.1727, 0.3455, 0.9576], ["Sc", 0.0041, 0.2867, 0.7583], ["Sc", 0.8287, 0.4927, 0.7008], ["O", 0.1546, 0.9637, 0.7355], ["Sc", 0.6607, 0.1457, 0.7044], ["O", 0.6637, 0.8144, 0.6759], ["Sc", 0.3244, 0.4787, 0.7037], ["Sc", 0.244, 0.8836, 0.8242], ["O", 0.3378, 0.1792, 0.957], ["Sc", 0.1618, 0.1129, 0.7064], ["Zr", 0.576, 0.9936, 0.8162], ["O", 0.0025, 0.5262, 0.9588], ["O", 0.8049, 0.635, 0.6757], ["Zr", 0.3971, 0.7036, 0.7703], ["O", 0.3518, 0.8508, 0.9113], ["O", 0.8279, 0.1537, 0.6748], ["O", 0.933, 0.6246, 0.8458], ["O", 0.9984, 0.4957, 0.6754], ["O", 0.4848, 0.004, 0.9602], ["O", 0.6611, 0.3138, 0.6768], ["Sc", 0.3488, 0.3193, 0.7735], ["O", 0.1745, 0.8037, 0.6752], ["O", 0.1726, 0.3216, 0.7784], ["Zr", 0.1523, 0.1841, 0.9298], ["O", 0.016, 0.0087, 0.9581], ["O", 0.4864, 0.6559, 0.7269], ["O", 0.9943, 0.1573, 0.7224], ["O", 0.7472, 0.1274, 0.849], ["Zr", 0.2468, 0.4381, 0.822], ["Sc", 0.1788, 0.6883, 0.9359], ["O", 0.5048, 0.1869, 0.9076], ["O", 0.4416, 0.5476, 0.7857], ["O", 0.6294, 0.3283, 0.8518], ["O", 0.4937, 0.4881, 0.6782], ["O", 0.5639, 0.3808, 0.7844], ["O", 0.6314, 0.1845, 0.7961], ["O", 0.2182, 0.7312, 0.8516], ["O", 0.1214, 0.9503, 0.8406], ["O", 0.3367, 0.1211, 0.7839], ["O", 0.8234, 0.8268, 0.905], ["Sc", 0.8395, 0.9848, 0.6976], ["O", 0.6762, 0.9814, 0.7248], ["Sc", 0.5313, 0.8828, 0.9343], ["Sc", 0.0524, 0.5652, 0.8733], ["Sc", 0.9257, 0.8056, 0.8262], ["O", 0.0848, 0.2455, 0.8363], ["O", 0.5111, 0.1598, 0.7295], ["O", 0.1672, 0.8521, 0.9575], ["Zr", 0.4777, 0.2283, 0.819], ["Sc", 0.8401, 0.506, 0.9339], ["O", 0.1475, 0.4711, 0.7232], ["Sc", 0.4934, 0.3078, 0.703], ["O", 0.3376, 0.7946, 0.7318], ["O", 0.5937, 0.8486, 0.7866], ["O", 0.2206, 0.5927, 0.7928]]}, "definitions": "The barrier for holes is the channel's valence edge less the insulator's, and that for electrons is the insulator's conduction edge less the channel's. By our own rule, the glass's valence edge passes over one filled level for every 20 anions, which in oxides usually puts it 0.2 to 0.7 eV under the highest, and with nitrogen can put it further. Its conduction edge passes over up to as many empty levels that are spread over fewer than ten atoms.", "run_times": ["r²SCAN and HSE06 on the channel's crystal (4 atoms): 11 s on 16 vCPUs (Intel Xeon).", "melt, quench and vibrations of the glass with PET-MAD, 6 runs (104 atoms): 4,457 to 4,699 s each on 4 vCPUs (AMD EPYC).", "r²SCAN relaxation of the glass in the DFT code, 6 runs (104 atoms): 127 to 470 s each on 16 vCPUs (AMD EPYC, Intel Xeon).", "levels of the glass in the DFT code, once with HSE06 and twice with dielectric-dependent PBE0, 6 runs (104 atoms): 220 to 714 s each on 16 vCPUs (AMD EPYC, Intel Xeon).", "melt and quench of the insulator on the channel with PET-MAD, 10 runs (281 atoms): 727 to 2,314 s each on 16 vCPUs (AMD EPYC, Intel Xeon).", "r²SCAN relaxation of the stack in the DFT code, 10 runs (371 atoms): 341 to 900 s each on 16 vCPUs (AMD EPYC, Intel Xeon)."]}